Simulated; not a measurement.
{"formula": "Co2SiO4", "space_group": "Pnma", "property": "the elastic constants, and the bulk, shear and Young's moduli", "method": {"name": "small strains, starting from the crystal as relaxed in r²SCAN+D4", "program": "our DFT code", "run_in": "r²SCAN+D4", "as_run": ["Our DFT code strained the relaxed crystal, in r²SCAN+D4."], "in_general": "The cell is strained slightly along each independent direction, its atoms are relaxed, and the elastic constants are read from the stresses, in the ground state's own method and magnetic order. The moduli are Hill's means for a dense polycrystal at 0 K. They say how a perfect crystal gives at first, and nothing of when it yields or breaks. Our DFT code, VASP or ABINIT gives the forces and stresses, and our own scripts fit the constants to them. Outside our DFT code they also relax the atoms, and they correct VASP's stress for its cutoff."}, "notes": ["Our DFT code strained the relaxed crystal, in r²SCAN+D4."], "values": {"bulk_modulus_in_GPa": 154, "shear_modulus_in_GPa": 62, "Young's_modulus_in_GPa": 164}, "structure": {"cell": {"a": 10.192, "b": 5.96, "c": 4.778}, "sites": [["Co", "4a", 0, 0, 0], ["Co", "4c", 0.2232, 0.25, 0.4916], ["Si", "4c", 0.4044, 0.25, 0.9279], ["O", "4c", 0.0524, 0.25, 0.7146], ["O", "4c", 0.4079, 0.25, 0.2672], ["O", "8d", 0.1651, 0.532, 0.2801]], "relaxed_in": "r²SCAN+D4", "starting_structure": "a measured one from the Crystallography Open Database"}, "notes_on_the_results": {"notes": ["Elastic constants in GPa (atoms relaxed under strains of about 1%, x along a and y in the plane of a and b, averaged over magnetic domains): C₁₁ = 202, C₁₂ = 107, C₁₃ = 111, C₂₂ = 238, C₂₃ = 115, C₃₃ = 307, C₄₄ = 61.6, C₅₅ = 66.2, C₆₆ = 49.6.", "A polycrystal, by Hill's mean: bulk modulus 154 GPa, shear modulus 62.0 GPa, Young's modulus 164 GPa, Poisson's ratio 0.32.", "A scan of these strained cells with the program dftd4 found no sharp step in D4."]}, "run_times": {"this_calculation": ["Our DFT code, r²SCAN+D4 relaxation in a fixed cell for the elastic constants, 12 runs (28 atoms, 72 k-points, spin-polarised): from 3.9 min (3 steps) to 19 min (7 steps) on 16 vCPUs, summing to 83 min.", "Our DFT code, r²SCAN+D4 relaxation in a fixed cell for the elastic constants (28 atoms, 72 k-points, spin-polarised, 8 steps): 18 min on 32 vCPUs (Intel Xeon).", "Our DFT code, r²SCAN+D4 relaxation in a fixed cell for the elastic constants, with its SCF unconverged (28 atoms, 72 k-points, spin-polarised): 2.3 min on 16 vCPUs (AMD EPYC).", "dftd4, D4 dispersion coefficients under strain (28 atoms): 2 s on 4 vCPUs (Intel Xeon).", "Together these used 33 vCPU-hours."]}}